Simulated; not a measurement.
{"formula": "Nb2Rh2InSb", "space_group": "I-42d", "property": "spin–orbit splittings at the band edges", "method": {"name": "r²SCAN with spin–orbit coupling", "program": "dft", "known_error": "In our tests on 11 semiconductors with no atom heavier than tellurium, r²SCAN's split-off energies were typically 5% under the measured ones (in Carrier and Wei, arXiv:cond-mat/0403409), while its gaps are usually too narrow, and its spin splittings have had only one test against measurement (Sakano et al., arXiv:1205.3005)."}, "notes": ["The bands, and so the gap, were made self-consistent with spin–orbit coupling, with no atom moved.", "The remaining notes are on the crystal's structure and ground state.", "In an intermetallic compound, boride, carbide or silicide of a transition metal, the gap in r²SCAN can be too wide as well as too narrow."], "caution": "Some of these results are doubtful; see the notes after them.", "values": {"r²SCAN_gap_without_the_coupling_eV": 0.48, "r²SCAN_gap_with_the_coupling_eV": 0.44, "valence_top_at": "Γ", "conduction_bottom_at": "Γ", "valence_spin_splitting_meV": 0, "valence_spin_splitting_coefficient_α_eV_Å": 0.06, "conduction_spin_splitting_meV": 0, "conduction_spin_splitting_coefficient_α_eV_Å": "under 0.05"}, "structure": {"cell": {"a": 6.16, "c": 12.345}, "sites": [["Nb", "8c", 0, 0, 0.2467], ["Rh", "8d", 0.2591, 0.25, 0.125], ["In", "4a", 0, 0, 0], ["Sb", "4b", 0, 0, 0.5]], "relaxed_in": "r²SCAN", "starting_structure": "a calculated one from the Open Quantum Materials Database"}, "ground_state": {"method": "r²SCAN", "program": "dft", "energy_above_hull_meV_per_atom": 0, "magnetic_order": "none"}, "notes_on_the_results": {"notes": ["r²SCAN's gap with the coupling, 0.44 eV, is well under HSE06's with spin–orbit coupling, 0.81, which can make the spin splittings many times too large.", "Without the coupling, neither edge is a threefold level that lies clear of the other bands, so no split-off energy is given.", "Spins at the valence edge: the band's two branches lie within 1 meV of each other. Near Γ they part by 2αk, with a linear coefficient α of 0.06 eV Å across [0 0 1] and next to nothing along it. The two branches carry next to no spin.", "Spins at the conduction edge: the band's two branches lie within 1 meV of each other. Near Γ they have no splitting that is linear in k, or one with a coefficient under 0.05 eV Å. The fit gives about 0.041, which is too small to be resolved here."]}, "run_times": {"this_property": ["r²SCAN+SOC single point with band energies (12 atoms, 75 k-points, with a search for the band edges over many further k-points): 52 s on 16 vCPUs (AMD EPYC)."]}}